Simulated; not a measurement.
{"formula": "TiCu2Au3", "space_group": "P4/mmm", "property": "Mössbauer parameters", "of": {"nucleus": "197Au"}, "method": {"name": "r²SCAN", "program": "dft", "known_error": "Those of linear gold(I) were 11 to 38% too small, and those of square-planar gold(III) up to 1.9 mm/s off, most of all where the measured one is near zero. These runs use the DFT code's usual PAW data, as the ground state did."}, "notes": ["The hyperfine field rests on the calculated magnetic order, leaves out its orbital and dipolar parts, which can be as large, and isn't given as a value. It has hardly been tested at this nucleus, and may be several times off.", "Spin–orbit coupling is left out, which can move the gradients at and beside Au. In our tests it moved some heavy elements' by next to nothing, and Bi's in Bi₂Se₃ by over half.", "The gradients are those of the magnetic state, whose order, uneven filling of the orbitals or slight distortion can give a site a gradient or an asymmetry that the structure's symmetry forbids.", "The line was fitted to shifts from −1.47 to +2.45 mm/s, so one outside that range may be further off.", "The remaining notes are on the crystal's structure and ground state.", "r²SCAN can give a metal moments that are too large, or that the real one lacks, and can choose the wrong order."], "caution": "Some of these results are doubtful; see the notes after them.", "values": {"sites": {"Au1": {"isomer_shift_mm_per_s": null, "quadrupole_splitting_mm_per_s": 0.01, "contact_hyperfine_field_T": null}, "Au2": {"isomer_shift_mm_per_s": null, "quadrupole_splitting_mm_per_s": -0.59, "Vzz_1e21_V_per_m2": -5.53, "asymmetry": 0, "Vzz_axis": "along c", "contact_hyperfine_field_T": null}}}, "structure": {"cell": {"a": 3.055, "c": 9.851}, "sites": [["Ti", "1a", 0, 0, 0], ["Cu", "2g", 0, 0, 0.344], ["Au", "1d", 0.5, 0.5, 0.5], ["Au", "2h", 0.5, 0.5, 0.1826]], "relaxed_in": "r²SCAN", "starting_structure": "a calculated one from the Alexandria database"}, "ground_state": {"method": "r²SCAN", "program": "dft", "energy_above_hull_meV_per_atom": 64, "magnetic_order": "ferromagnetic", "kind_of_order_is_decided_in_this_method": false}, "notes_on_the_results": {"notes": ["The parameters are for atoms at rest. Velocities are for the γ ray of 77.3 keV. The splitting has the sign of eQVzz, for the ground level's tabulated quadrupole moment Q of +547 mb (Stone, IAEA, INDC(NDS)-0833, 2021). A site's number counts its element's sites in the structure's order.", "At Au1 the isomer shift comes out as +1.66 mm/s.", "At Au1, a coarser mesh of k-points changes the quadrupole splitting by 0.01 mm/s.", "So its gradient, in 10²¹ V/m², isn't given as a value: Vzz = +0.129 along c and η = 0.", "At Au1 the calculation gives a contact hyperfine field of +9.2 T, counted as positive along the crystal's net spin moment.", "At Au2 the isomer shift comes out as +3.84 mm/s.", "At Au2 the calculation gives a contact hyperfine field of −41.6 T, counted as positive along the crystal's net spin moment.", "By Löwdin's projections in the DFT code, Au1's d orbitals hold 9.77 electrons, and dxy + dx²−y² − (dxz + dyz)/2 − dz² is 0.00, with z along the axis of Vzz; Au2's d orbitals hold 9.66 electrons, and dxy + dx²−y² − (dxz + dyz)/2 − dz² is +0.01, with z along the axis of Vzz. These counts move charge from anions to cations, so they compare only between sites with like neighbours, and to about 0.03 electron. A positive imbalance makes Vzz more positive, but uneven p orbitals, which aren't counted, often outweigh it.", "The isomer shift is against a source in Pt, from the density at the nucleus by a straight line that is fitted to the measured shifts of 12 sites. It misses those by nearly a fifth of their range, so the shift isn't given as a value.", "The remaining notes are on the crystal's structure and ground state.", "The magnetic order is undecided, since the lowest states are too close to rank with confidence."]}, "run_times": {"this_property": ["r²SCAN single point with electric field gradients (6 atoms, 4,332 k-points, spin-polarised): 1.7 min on 16 vCPUs (Intel Xeon).", "r²SCAN single point with electric field gradients on a coarser k-mesh as a check (6 atoms, 2,048 k-points, spin-polarised): 2.4 min on 4 vCPUs (Intel Xeon).", "r²SCAN single point (6 atoms, 1,024 k-points, spin-polarised): 59 s on 4 vCPUs (AMD EPYC).", "Together these used 40 vCPU-minutes."]}}